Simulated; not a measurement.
{"formula": "CuAl2", "space_group": "I4/mcm", "property": "the elastic constants, and the bulk, shear and Young's moduli", "method": {"name": "small strains, starting from the crystal as relaxed in PBEsol", "program": "our DFT code", "run_in": "PBEsol", "as_run": ["Our DFT code strained the relaxed crystal, in PBEsol."], "in_general": "The cell is strained slightly along each independent direction, its atoms are relaxed, and the elastic constants are read from the stresses, in the ground state's own method and magnetic order. The moduli are Hill's means for a dense polycrystal at 0 K. They say how a perfect crystal gives at first, and nothing of when it yields or breaks. Our DFT code, VASP or ABINIT gives the forces and stresses, and our own scripts fit the constants to them. Outside our DFT code they also relax the atoms, and they correct VASP's stress for its cutoff."}, "notes": ["Our DFT code strained the relaxed crystal, in PBEsol."], "values": {"bulk_modulus_in_GPa": 110, "shear_modulus_in_GPa": 44, "Young's_modulus_in_GPa": 116}, "structure": {"cell": {"a": 5.995, "c": 4.826}, "sites": [["Cu", "4a", 0, 0, 0.25], ["Al", "8h", 0.1593, 0.6593, 0]], "relaxed_in": "PBEsol", "starting_structure": "a measured one from the Crystallography Open Database"}, "notes_on_the_results": {"notes": ["Elastic constants in GPa (atoms relaxed under strains of about 2%, x along a and y in the plane of a and b): C₁₁ = 189, C₁₂ = 77.4, C₁₃ = 65.2, C₃₃ = 193, C₄₄ = 30.2, C₆₆ = 48.7.", "A polycrystal, by Hill's mean: bulk modulus 110 GPa, shear modulus 43.8 GPa, Young's modulus 116 GPa, Poisson's ratio 0.32."]}, "run_times": {"this_calculation": ["Our DFT code, PBEsol relaxation in a fixed cell for the elastic constants, 4 runs (6 atoms, 14×14×14 k-mesh): from 10 s (3 steps) to 18 s (4 steps) on 16 vCPUs (AMD EPYC), summing to 56 s."]}}